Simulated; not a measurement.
{"formula": "Na5GeP3", "space_group": "P2_1/c", "property": "electric field gradients and quadrupole couplings", "method": {"name": "r²SCAN", "program": "dft", "known_error": "In our tests on 74 crystals, 83 quadrupole couplings of various elements lay typically 10% from the measured ones, and within 25% four times in five, though small ones can be far off."}, "notes": ["The gradients are for atoms at rest. Vzz is the tensor's principal value of largest size. A coupling is the size of eQVzz/h, for the isotope's tabulated quadrupole moment Q (Stone, IAEA, INDC(NDS)-0833, 2021). A site's number counts its element's sites in the structure's order.", "The remaining notes are on the crystal's structure and ground state.", "The gap in r²SCAN is typically 20 to 30% too narrow, by our tests."], "caution": "Some of these results are doubtful; see the notes after them.", "values": {"sites": {"Na1": {"Vzz_1e21_V_per_m2": 1.21, "asymmetry": 0.62, "Vzz_axis": "at 90° to its shortest bond (to P)", "isotope": "23Na", "quadrupole_coupling_size_MHz": 3.04, "highest_NQR_line_MHz": 1.61}, "Na2": {"Vzz_1e21_V_per_m2": -1.48, "asymmetry": 0.69, "Vzz_axis": "towards a neighbouring P", "isotope": "23Na", "quadrupole_coupling_size_MHz": 3.72, "highest_NQR_line_MHz": 2.0}, "Na3": {"Vzz_1e21_V_per_m2": 0.41, "asymmetry": 0.59, "Vzz_axis": "at 41° to its shortest bond (to P)", "isotope": "23Na", "quadrupole_coupling_size_MHz": 1.02, "highest_NQR_line_MHz": 0.541}, "Na4": {"Vzz_1e21_V_per_m2": 0.45, "asymmetry": 0.99, "isotope": "23Na", "quadrupole_coupling_size_MHz": 1.13, "highest_NQR_line_MHz": 0.652}, "Na5": {"Vzz_1e21_V_per_m2": -0.74, "asymmetry": 0.9, "Vzz_axis": "at 15° to its shortest bond (to P)", "isotope": "23Na", "quadrupole_coupling_size_MHz": 1.87, "highest_NQR_line_MHz": 1.05}, "Ge": {"Vzz_1e21_V_per_m2": -4.01, "asymmetry": 0.98, "isotope": "73Ge", "quadrupole_coupling_size_MHz": 19.0, "highest_NQR_line_MHz": 2.91}, "P1": {"Vzz_1e21_V_per_m2": -8.7, "asymmetry": 0.63}, "P2": {"Vzz_1e21_V_per_m2": 8.44, "asymmetry": 0.18}, "P3": {"Vzz_1e21_V_per_m2": 8.73, "asymmetry": 0.07}}}, "structure": {"cell": {"a": 8.023, "b": 7.326, "c": 15.357, "beta": 121.38}, "sites": [["Na", "4e", 0.0607, 0.0053, 0.2418], ["Na", "4e", 0.2519, 0.5323, 0.584], ["Na", "4e", 0.3338, 0.6498, 0.2583], ["Na", "4e", 0.3408, 0.1636, 0.9191], ["Na", "4e", 0.413, 0.0164, 0.5877], ["Ge", "4e", 0.0141, 0.1427, 0.5865], ["P", "4e", 0.0206, 0.1868, 0.4336], ["P", "4e", 0.2632, 0.7376, 0.4191], ["P", "4e", 0.3112, 0.2358, 0.7272]], "relaxed_in": "r²SCAN", "starting_structure": "a calculated one from the Materials Project"}, "ground_state": {"method": "r²SCAN", "program": "dft", "energy_above_hull_meV_per_atom": 0, "magnetic_order": "none"}, "notes_on_the_results": {"notes": ["Where the asymmetry is near 1, Vzz's sign and axis say little.", "The remaining notes are on the crystal's structure and ground state.", "Learned potentials relaxed some other structures of this formula and put them higher, and DFT didn't calculate them, so one may still be lower."]}, "run_times": {"this_property": ["r²SCAN single point with electric field gradients (36 atoms, 60 k-points): 23 s on 16 vCPUs (AMD EPYC)."]}}